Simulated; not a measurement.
{"formula": "Li4CoO4", "space_group": "P-1", "property": "magnetic ground state among collinear orders", "method": {"name": "r²SCAN+U (U = 2.3 eV on Co)", "program": "dft", "known_error": "On oxides and halides with a U in our tests, it told rightly whether a magnet has a net moment or is an antiferromagnet in 158 of 184, missed measured ordered moments by 0.3 μB on average, and gave an order to 10 of 11 that really have none. Its competing phases and elements may have used any of our builds. Put on one zero, their energies agreed within 0.13 meV per atom in nine of ten, but about one magnetic run in fifty ended in another state."}, "notes": ["The moments are spins alone, and a site's is that within a sphere whose radius is about 0.4 of its atom's shortest bond.", "A label such as O1 counts that element's sites, in the structure's order.", "In our tests on oxides, the gap in r²SCAN with a U missed measured ones by 0.5 eV on average, and was about as often too wide as too narrow."], "caution": "Some of these results are doubtful; see the notes after them.", "values": {"magnetic_order": "antiferromagnetic", "kind_of_order_is_decided_in_this_method": false, "net_moment_μB_per_formula_unit": 0.0, "site_moments_μB": {"Co": [2.98, -2.98], "O1": [0.36, -0.36], "O2": [0.35, -0.35], "O3": [0.38, -0.38], "O4": [0.35, -0.35]}, "list_of_orders": [{"order": "the ground state's order (spins opposed in all of the Co–Co pairs at 4.40 Å, none at 4.44 Å and none at 4.90 Å)", "energy_meV_per_magnetic_atom": -12.0}, {"order": "spins opposed in none of the Co–Co pairs at 4.40 Å, half at 4.44 Å and none at 4.90 Å", "energy_meV_per_magnetic_atom": -9.7}, {"order": "spins opposed in none of the Co–Co pairs at 4.40 Å, all at 4.44 Å and none at 4.90 Å", "energy_meV_per_magnetic_atom": -9.3}, {"order": "spins opposed in none of the Co–Co pairs at 4.40 Å, half at 4.44 Å and all at 4.90 Å", "energy_meV_per_magnetic_atom": -8.6}, {"order": "parallel spins", "energy_meV_per_magnetic_atom": 0}]}, "structure": {"cell": {"a": 5.106, "b": 5.131, "c": 7.628, "alpha": 70.86, "beta": 82.96, "gamma": 68.38}, "sites": [["Li", "2i", 0.2203, 0.1104, 0.2067], ["Li", "2i", 0.2368, 0.9875, 0.5657], ["Li", "2i", 0.2451, 0.5785, 0.4144], ["Li", "2i", 0.2569, 0.7419, 0.9958], ["Co", "2i", 0.2208, 0.3375, 0.7697], ["O", "2i", 0.0033, 0.1178, 0.8064], ["O", "2i", 0.0171, 0.6937, 0.6227], ["O", "2i", 0.3394, 0.3428, 0.9764], ["O", "2i", 0.4926, 0.1991, 0.6129]], "relaxed_in": "r²SCAN+U (U = 2.3 eV on Co)", "starting_structure": "a calculated one from the Open Quantum Materials Database"}, "ground_state": {"method": "r²SCAN+U", "program": "dft", "energy_above_hull_meV_per_atom": 54}, "notes_on_the_results": {"notes": ["By their coarse meshes of k-points, the list's energies can be several meV off.", "Spins are opposed in all of the Co–Co pairs at 4.40 Å and in none at 4.44 Å. The spins form (011) layers 1.0 to 3.5 Å apart, two up and two down.", "This is the lowest state found from 17 collinear starts. The list's distances and energies, per Co, are from rougher runs with fewer k-points, on the structure relaxed from parallel spins. With the full k-points, and relaxed only where that promised a gain, this state lies 11.9 meV per Co below parallel spins. Relaxing this order promised next to no gain, so its structure is the one to which the parallel start relaxed. The list leaves out further states, from −7.6 up."]}}